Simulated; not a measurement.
{"formula": "Gd4VO4Se4", "space_group": "C2/m", "property": "relaxed structure and formation energy", "method": {"name": "r²SCAN", "program": "dft", "known_error": "On compounds other than oxides and halides in our tests, it missed measured formation enthalpies by 0.06 eV per atom and volumes by 1.6% on average. Its competing phases and elements may have used any of our builds. Put on one zero, their energies agreed within 0.13 meV per atom in nine of ten, but about one magnetic run in fifty ended in another state."}, "notes": ["A learned potential took the relaxation's first steps, and DFT finished it. No distortion of lower symmetry was looked for, except any that an order of spins or orbitals brings, so the crystal may be unstable against one.", "The hull is built from a list of measured and predicted phases of these elements, in the same method. Most of those were relaxed by a learned potential and then loosely by DFT, which in a few left the potential's cell as it was.", "In our tests the cohesive energies of 22 transition metals missed by 0.4 eV per atom on average, and a compound carries its elements' errors in proportion.", "A label such as Gd1 counts that element's sites, in the structure's order.", "Our list of phases has no other structure of this formula, so none was compared.", "r²SCAN can choose the wrong magnetic order, or give one to a crystal that really has none."], "caution": "Some of these results are doubtful; see the notes after them.", "structure": {"cell": {"a": 15.911, "b": 3.774, "c": 9.574, "beta": 118.22}, "sites": [["Gd", "4i", 0.2228, 0, 0.3226], ["Gd", "4i", 0.4757, 0, 0.6705], ["V", "2a", 0, 0, 0], ["O", "4i", 0.0503, 0, 0.2162], ["O", "4i", 0.318, 0, 0.5917], ["Se", "4i", 0.1161, 0, 0.6327], ["Se", "4i", 0.3812, 0, 0.9836]], "relaxed_in": "r²SCAN", "before_relaxation": {"source": "a calculated one from the Open Quantum Materials Database", "space_group": "C2/m", "cell": {"a": 15.822, "b": 3.761, "c": 9.594, "beta": 118.02}, "sites": [["Gd", "4i", 0.2225, 0, 0.3233], ["Gd", "4i", 0.4757, 0, 0.6698], ["V", "2a", 0, 0, 0], ["O", "4i", 0.0513, 0, 0.2191], ["O", "4i", 0.3177, 0, 0.5904], ["Se", "4i", 0.116, 0, 0.6332], ["Se", "4i", 0.3789, 0, 0.9845]]}}, "values": {"formation_energy_eV_per_atom": -2.767, "energy_above_hull_meV_per_atom": 0, "cohesive_energy_eV_per_atom": 6.02, "band_gap_eV": 0.92, "gap_is_direct": false, "least_direct_gap_eV": 0.95, "density_g_per_cm3": 6.95, "volume_Å3_per_atom": 19.48, "magnetic_order": "ferrimagnetic", "kind_of_order_is_decided_in_this_method": false, "net_moment_μB_per_formula_unit": 1.0, "dimensions_of_bonding": 3, "is_polar": false, "nearest_neighbours_Å": {"V–O": 1.83, "Gd–O": 2.25, "V–Se": 2.62, "Gd–Se": 3.0}, "neighbours": {"Gd1": "4 O (2 at 2.27, 1 at 2.29 and 1 at 2.44 Å) and 4 Se (2 at 3.05 and 2 at 3.21 Å) [1 more Se at 4.06 Å]", "Gd2": "3 O (1 at 2.25 and 2 at 2.31 Å), 5 Se (1 at 3.00, 2 at 3.07 and 2 at 3.18 Å), 2 V at 3.54 Å and 6 Gd at 3.69 to 3.82 Å [GdO₃Se₅ square antiprism; 1 more Se at 3.94 Å]", "V": "2 O at 1.83 Å (180° apart) and 4 Se at 2.62 Å [VO₂Se₄ octahedron]", "O1": "1 V at 1.83 Å and 3 Gd (2 at 2.31 and 1 at 2.44 Å)", "O2": "4 Gd (1 at 2.25, 2 at 2.27 and 1 at 2.29 Å)", "Se1": "6 Gd (2 at 3.05, 2 at 3.07 and 2 at 3.18 Å)", "Se2": "2 V at 2.62 Å (92° apart) and 3 Gd (1 at 3.00 and 2 at 3.21 Å)"}, "shortest_distances_of_other_pairs_Å": {"Gd–V": 3.43, "Gd–Gd": 3.61, "V–V": 3.77}, "lowest_mixture_of_other_formulas": [{"formula": "Gd2O2Se", "space_group": "P-3m1", "share_of_atoms": 0.462, "formation_energy_eV_per_atom": -3.336, "structure_is_from": "the Materials Project"}, {"formula": "Gd4O4Se3", "space_group": "Amm2", "share_of_atoms": 0.339, "formation_energy_eV_per_atom": -3.04, "structure_is_by_analogy": true}, {"formula": "V5Se8", "space_group": "C2/m", "share_of_atoms": 0.2, "formation_energy_eV_per_atom": -0.98, "structure_is_from": "the Materials Project"}], "energy_above_that_mixture_meV_per_atom": -2}, "notes_on_the_results": {"notes": ["Through its 4 O and 4 Se, Gd1 shares faces with 3 Gd and 1 V, edges with 5 Gd, and corners with 6 Gd and 2 V. Through its 3 O and 5 Se, Gd2 shares faces with 4 Gd, edges with 5 Gd and 2 V, and corners with 6 Gd. Through its 2 O and 4 Se, V shares faces with 2 Gd, edges with 4 Gd and 2 V, and corners with 4 Gd.", "The formation energy is relative to ferromagnetic hcp Gd, bcc V, O₂ molecules and trigonal Se.", "The relaxed crystal is itself among the listed phases, one from OQMD.", "The magnetic order is undecided, since the lowest states are too close to rank with confidence.", "The band gap is indirect, from a point near k = (1, 0.1, 0) to Γ. Both edges of the gap belong to the majority spin. The least direct gap within one spin lies at a point near k = (1, 0.06, 0). Here k is in the reciprocal axes of the conventional cell.", "Without a U, the gap in r²SCAN of a compound with moments on an open d shell can be several times too narrow."]}, "run_times": {"relaxation_and_ground_state": ["The learned potential PET-OMat, first guess at the structure, which DFT may not use (13 atoms): 9 s on 4 vCPUs (AMD EPYC).", "r²SCAN single point, 12 runs (13 atoms, spin-polarised): from 24 s to 63 s (both of those: 81 k-points, light settings) on 4 vCPUs (Intel Xeon), summing to 7.8 min.", "r²SCAN single point, 28 runs (spin-polarised): from 6 s (13 atoms, 96 k-points, light settings) to 53 s (26 atoms, 72 k-points) on 16 vCPUs, summing to 9.8 min.", "r²SCAN relaxation (13 atoms, 81 k-points, spin-polarised, 6 steps): 31 s on 16 vCPUs (Intel Xeon).", "r²SCAN single point with band energies, 3 runs (13 atoms, 144 k-points, spin-polarised): from 15 s (bands at 44 k-points) to 36 s (bands at 29 k-points) on 16 vCPUs, summing to 84 s.", "Together these used 3.7 vCPU-hours."]}}